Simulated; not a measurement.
{"formula": "ZnCo2O4", "space_group": "Fd-3m", "property": "the optical frequencies, with the atoms that move in each", "method": {"name": "lattice dynamics at Γ, starting from the crystal as relaxed in BEEF-vdW", "program": "VASP 6.6.1", "run_in": "BEEF-vdW", "as_run": ["VASP calculated the vibrations at Γ from displacements in BEEF-vdW, for the relaxed crystal."], "in_general": "The harmonic frequencies at the zone centre of the primitive cell are calculated in the ground state's own method and magnetic order, for a metal or an insulator. They leave out the longitudinal shift, anharmonicity and the rest of the zone, so they can't show that a crystal is stable. Against 15 or more crystals' measurements, r²SCAN's and HSE06's highest frequency was typically 2 or 3% off, more if soft. Our DFT code gives the force constants, or VASP the forces on displaced atoms, from which our own scripts take them. The scripts impose the crystal's symmetry and the acoustic sum rule, and find the modes."}, "notes": ["VASP calculated the vibrations at Γ from displacements in BEEF-vdW, for the relaxed crystal."], "values": {"lowest_optical_vibration_at_Γ_in_cm⁻¹": 171, "highest_vibration_at_Γ_without_the_longitudinal_shift_in_cm⁻¹": 666}, "structure": {"origin_choice": 2, "cell": {"a": 8.2}, "sites": [["Zn", "8a", 0.125, 0.125, 0.125], ["Co", "16d", 0.5, 0.5, 0.5], ["O", "32e", 0.2645, 0.2645, 0.2645]], "relaxed_in": "BEEF-vdW", "starting_structure": "a calculated one from the Materials Project"}, "notes_on_the_results": {"notes": ["Optical vibrations at Γ in cm⁻¹, each with the element that has the largest share of its kinetic energy: 171 (×3, 95% Zn), 188 (×3, 65% Zn), 233 (×3, 78% Co), 347 (×2, 99% Co), 368 (×3, 84% Co), 420 (×3, 100% O), 447 (×2, 100% O), 449 (100% Co), 484 (×3, 78% O), 485 (×3, 96% O), 497 (×2, 99% O), 539 (×3, 69% O), 577 (×3, 98% O), 608 (×3, 87% O), 648 (100% O), 666 (100% O). In a polar crystal these are the transverse frequencies.", "Each element's frequency in cm⁻¹, if one of its atoms moved in every primitive cell, all in step, with the other atoms held, as a root mean square over sites and directions: Zn 198, Co 353 and O 506. The root mean square of all the frequencies at Γ, with the three acoustic ones as zero, is 433 cm⁻¹."]}, "run_times": {"this_calculation": ["VASP, BEEF-vdW forces in one displaced cell for Γ phonons, 4 runs (14 atoms, 6×6×6 k-mesh): 4.7 to 8.8 min each on 16 vCPUs, summing to 27 min."]}}